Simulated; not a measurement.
{"fragment": "HCHO", "formula": "CH2O", "covered_by": "Cl*, 6 in the cell, or 6.0 a nm²", "face": "Rh(111)", "about": "Part of a network of reactions for the thermal atomic layer deposition of Rh on itself. The slab was cut from the crystal at rev-vdW-DF2's lattice (a = 3.811 Å), and is 6.6 Å thick, with its lowest 50% of atoms held. In rev-vdW-DF2's tests of this slab with Cl, CO and an adatom, a finer k-mesh than the energies' moved an energy of adsorption by up to 0.01 eV (0.6%), a wider cell (where the site was the same) by 0.04 eV (2.1%), and more held layers by 0.06 eV (3.0%), where the percentages are of those energies' mean size. The clean slab has no moment in rev-vdW-DF2, but r²SCAN+rVV10 has a magnetic state that is 3 meV an atom lower, which isn't used.", "method": "Plane-wave PAW DFT in our DFT code. rev-vdW-DF2 made the structures and vibrations, from starts that learned potentials proposed, and r²SCAN+rVV10, optB88-vdW and RPBE are single points on those structures. optB88-vdW is close kin to rev-vdW-DF2, so their agreement shows little. RPBE has no dispersion, so it binds large fragments too weakly, to the slab and to each other. A star marks what is adsorbed. Energies are electronic, with no zero-point energy unless they say so. PET-MAD ran with D3 dispersion. The slab is Rh64, with its lowest 32 atoms held, in a cell of 1.01 nm² by 25 Å, with a dipole correction. Its k-mesh is 2×2 shifted for structures and 3×3 shifted for energies, which are extrapolated from a Gaussian smearing of 0.2 eV. Each energy had a search for lower electronic states. rev-vdW-DF2's also tested for a magnet, and the other methods have spin only where it found one. In a bond or a structure the slab's atoms are marked (s) and the layer's (l), and z is from the slab's highest atom under the layer alone. Atoms count as bonded within 1.22 times the sum of their covalent radii plus 0.1 Å, and hollows of different stacking aren't told apart. Wavenumbers are with the slab held still, so by the reduced mass the stretch of a bond to one of its atoms is too low, by up to about half where that atom is much the lighter. The layer is held still too, so the stretch of a heavy atom's bond to one of its light atoms can be several times too low. The layer's copies are spectators, and whatever the equation names is added to them. Every structure has that same count, which stay whole on the slab but are arranged anew, and its energy is taken against the layer alone, as its own search arranged it, which needn't be the lowest way. What is added can squeeze the spectators into the rest of a small cell, which can cost more than on a wide face at this coverage. Only a metal atom that is added, bare or in a complex, may bond to spectators, and not if one of its ligands is their like. Any other bond to one counts as another species, and so as another step. Whether such a layer would form, or last at a process's temperature, isn't tested here.", "the_layer_alone_in_rev-vdW-DF2": {"copies_by_their_bonds": {"Cl to 3 Rh": 4, "Cl to 2 Rh": 2}}, "known_errors": ["Against 9 binding energies of H, O and small molecules on Ru, Rh and Ir, derived from measurements, the mean absolute error was 0.33 eV (29% of the mean size) in rev-vdW-DF2, 0.49 (43%) in r²SCAN+rVV10, 0.33 (29%) in optB88-vdW and 0.29 (25%) in RPBE. In rev-vdW-DF2, all of them were too strong. RPBE's error is mostly that of NH₃ and two alkanes, which it binds too weakly or not at all. In rev-vdW-DF2, 7 differences between them of over 0.2 eV (0.61 on average) were 25% off, and 100% had the right sign. So rev-vdW-DF2 missed our pass mark (0.2 eV and 25%, with differences under 50% off and 85% right in sign). Trends between faces are barely tested. No measured case had a halogen, a precursor or a large ligand, or was on Mo or a compound.", "That check is of clean faces. Among spectators only two values were checked, water's binding among O on Ru and CO's barrier to burning among O on Rh (with 0.44 of a layer, against the measured 0.5), and the mean absolute error was 0.18 eV (20% of the mean size) in rev-vdW-DF2, 0.33 (37%) in r²SCAN+rVV10, 0.18 (21%) in optB88-vdW and 0.27 (30%) in RPBE. These are too few for a pass.", "A lower arrangement may exist. A fragment that is no step's reactant has seldom had such a start.", "Of 161 random states and tops on covered faces, a search twice as long from another seed found one lower by over 0.1 eV for 29 (18%), by 1.12 eV at most, and only a higher one for 25. It found one for 1 of the 2 that had none.", "In 14 random cases with no spin in the narrower cells, VASP's r²SCAN+rVV10 gave the saddles' heights over their two ends within 0.008 eV of this program's on average (1.0% of their mean size), and 0.04 eV at worst."], "search": "The learned potential PET-MAD relaxed 72 starts, and then 32 changes to the lowest. Another learned potential relaxed the lowest again. DFT relaxed 5 of the proposed structures.", "reaction": "HCHO(g) → HCHO*", "its_energy_eV": {"covered": {"rev-vdW-DF2": -0.64, "r²SCAN+rVV10": -0.83, "optB88-vdW": -0.72, "RPBE": 0.03, "range": "0.86 eV, 155% of their mean size (0.19 eV without RPBE)", "signs": "too near zero to tell"}, "clean": {"rev-vdW-DF2": -1.13, "r²SCAN+rVV10": -1.4, "optB88-vdW": -1.11, "RPBE": -0.34}}, "rise_from_the_clean_face_eV": {"rev-vdW-DF2": 0.49, "r²SCAN+rVV10": 0.56, "optB88-vdW": 0.39, "RPBE": 0.37, "range": "0.19 eV, 42% of their mean size (0.17 eV without RPBE)", "signs": "agree"}, "in_rev-vdW-DF2": {"bonded": "O to 1 Rh", "bonded_on_the_clean_face": "C to 1 Rh; O to 2 Rh", "bonds_to_the_slab_Å": {"O4–Rh(s)": [2.12]}, "own_bonds_Å": {"C1–H2": 1.1, "C1–H3": 1.1, "C1–O4": 1.23}, "bader_charge_e": 0.02, "bader_charges_e": {"C1": 0.92, "H2": 0.08, "H3": 0.09, "O4": -1.05}, "work_function_eV": {"the_layer_alone": 5.45, "with_it": 4.88}, "wavenumbers_cm-1": "82 97 169 197 255 345 1085 1200 1438 1610 2893 2998", "to_the_nearest_spectators_Å": ["H3–Cl(l) 2.98", "O4–Cl(l) 3.18", "C1–Cl(l) 3.32"], "structure_Å": "C1 0.00 0.00 3.01; H2 0.23 -0.17 4.07; H3 -0.88 0.60 2.73; O4 0.75 -0.48 2.16; Rh(s) 0.66 -0.42 0.04; Cl(l) -0.79 3.45 1.85; Cl(l) 0.66 -3.65 1.85; Cl(l) -2.69 -1.66 2.00"}, "run_times": ["a search for a fragment's layers with the learned potential PET-MAD (80 atoms): 1,320 s on 16 vCPUs (AMD EPYC).", "anneals by molecular dynamics, and relaxations with a learned potential, and not DFT (70 atoms): 82 s on one shared H100.", "relaxations with a learned potential, and not DFT, 2 runs (70 to 74 atoms): 1 s each on one shared H100.", "rev-vdW-DF2 relaxation of a slab in our DFT code, 9 runs (70 to 74 atoms): 43 to 369 s each on 16 vCPUs (AMD EPYC, Intel Xeon).", "rev-vdW-DF2 single point on a slab in our DFT code, with a search for lower electronic states, 5 runs (70 to 74 atoms): 23 to 777 s each on 16 vCPUs (AMD EPYC, Intel Xeon).", "a search for a fragment's poses with the learned potential PET-MAD (68 atoms): 93 s on 16 vCPUs (AMD EPYC).", "a search for a fragment's poses among spectators with the learned potential PET-MAD (74 atoms): 424 s on 16 vCPUs (AMD EPYC).", "r²SCAN+rVV10 single point on a slab in our DFT code, with a search for lower electronic states, 2 runs (70 to 74 atoms): 138 to 358 s each on 16 vCPUs (AMD EPYC, Intel Xeon).", "optB88-vdW single point on a slab in our DFT code, with a search for lower electronic states, 2 runs (70 to 74 atoms): 42 to 69 s each on 16 vCPUs (AMD EPYC).", "RPBE single point on a slab in our DFT code, with a search for lower electronic states, 2 runs (70 to 74 atoms): 34 to 45 s each on 16 vCPUs (AMD EPYC).", "rev-vdW-DF2 force constants of an adsorbate by finite differences in our DFT code (74 atoms): 360 s on 16 vCPUs (AMD EPYC)."]}